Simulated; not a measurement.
{"formula": "MgS2", "space_group": "Pa-3", "property": "Seebeck coefficient against doping and temperature", "of": {"carriers": "electrons"}, "method": {"name": "Boltzmann equation at a constant relaxation time, on HSE06's bands with spin–orbit coupling, as our own script fitted them to its levels and r²SCAN's", "program": "The DFT code and BoltzTraP2 26.3.1", "known_error": "In our only tests with gaps over 1 eV in r²SCAN, on three oxides and TiCoSb, whose gaps reach 2.2 eV, it fell short of all 14 measured coefficients, typically by a third."}, "notes": ["BoltzTraP2 interpolated the bands from 215 k-points that symmetry leaves distinct, and misses further points near the edges by about 4 meV.", "Each mass is that of one parabolic band with as many electrons and the same conductivity or Seebeck coefficient.", "While one sign of carrier conducts, the coefficient depends on how the relaxation time changes with energy, and not on its length. The second set of values has scattering in proportion to the density of states, which in doped crystals missed measurements by more, nearly always falling short, and sometimes had the wrong sign.", "Doping only moves the Fermi level in the static crystal's bands, which is crude at 10²¹ per cm³. Phonon drag and polarons are left out, and whether the crystal can be so doped or so heated isn't calculated.", "The remaining notes are on the crystal's structure and ground state.", "The gap in r²SCAN is typically 20 to 30% too narrow, by our tests."], "caution": "Some of these results are doubtful; see the notes after them.", "structure": {"cell": {"a": 6.108}, "sites": [["Mg", "4a", 0, 0, 0], ["S", "8c", 0.4011, 0.4011, 0.4011]], "relaxed_in": "r²SCAN", "starting_structure": "a calculated one from the Alexandria database"}, "values": {"net_doping_per_cm3": [1e+18, 1e+19, 1e+20, 1e+21], "seebeck_coefficient_microvolt_per_K": {"300 K": [-641, -443, -250, -97], "600 K": [-734, -536, -340, -156], "900 K": [-785, -586, -389, -197]}, "seebeck_coefficient_with_scattering_by_density_of_states_microvolt_per_K": {"300 K": [-580, -383, -193, -51], "600 K": [-671, -472, -276, -96], "900 K": [-724, -525, -328, -139]}, "conductivity_over_relaxation_time_1e18_per_ohm_m_s": {"300 K": [0.039, 0.39, 3.8, 35], "600 K": [0.033, 0.33, 3.3, 29], "900 K": [0.026, 0.26, 2.6, 23]}, "fermi_level_above_the_conduction_band_bottom_eV": {"300 K": [-0.13, -0.07, 0.0, 0.1], "600 K": [-0.32, -0.2, -0.08, 0.07], "900 K": [-0.53, -0.36, -0.17, 0.02]}, "conductivity_mass_in_electron_masses": {"300 K": [0.72, 0.72, 0.73, 0.81], "600 K": [0.86, 0.86, 0.87, 0.96], "900 K": [1.1, 1.1, 1.1, 1.2]}, "seebeck_mass_in_electron_masses": {"300 K": [3.1, 3.1, 3.2, 3.5], "600 K": [3.2, 3.2, 3.2, 3.2], "900 K": [3.2, 3.2, 3.2, 3.1]}, "highest_power_factor_over_relaxation_time_1e10_W_per_m_K2_s": {"300 K": 33, "600 K": 71, "900 K": 91}, "doping_at_that_power_factor_per_cm3": {"300 K": 7e+20, "600 K": 9e+20, "900 K": 1e+21}, "seebeck_coefficient_at_that_power_factor_microvolt_per_K": {"300 K": -119, "600 K": -167, "900 K": -197}, "gap_of_these_bands_eV": 3.52}, "ground_state": {"method": "r²SCAN", "program": "dft", "energy_above_hull_meV_per_atom": 5, "magnetic_order": "none"}, "notes_on_the_results": {"notes": ["The bands are r²SCAN's, corrected by a fit to HSE06's own levels at 35 k-points. Near the edges the fit misses a point that is left out of it by about 2 meV, on average.", "The bands have a gap of 3.52 eV, against a gap of 2.81 eV in r²SCAN with spin–orbit coupling.", "Within 0.3 eV of their bottom, the conduction bands have minima at a point near k = (0.25, 0.25, 0.25) (8 valleys) and at Γ (one valley, 0.26 eV higher). Here k is in the reciprocal axes of the conventional cell. Valleys with a barrier of under 15 meV between them count as one.", "The highest power factor is sought among the dopings of 10¹⁷ to 10²¹ per cm³ that give the coefficient the carriers' own sign, and leave the Fermi level within 0.5 eV of the gap. At 900 K it is still rising at one of those limits."]}, "run_times": {"this_property": ["r²SCAN+SOC single point with band energies, 4 runs (12 atoms, 54 k-points): from 9 s (bands at 22 k-points) to 24 s (bands at 131 k-points) on 16 vCPUs (AMD EPYC), summing to 56 s.", "r²SCAN+SOC single point with band energies, 2 runs (12 atoms, 54 k-points, bands at 4 k-points): 10 to 11 s each on 4 vCPUs (AMD EPYC).", "Gaussian-process model of a hybrid's correction to the bands, 3 runs: 1 to 2 s each on 4 vCPUs (AMD EPYC), summing to 4 s.", "HSE06+SOC single point with band energies, 2 runs (12 atoms, 3×3×3 k-mesh, light settings): 61 s (bands at 18 k-points) and 82 s (bands at 13 k-points) on 16 vCPUs (AMD EPYC).", "BoltzTraP2, band interpolation and Boltzmann transport (12 atoms, 12 bands, 215 irreducible k-points): 4 s on 4 vCPUs (AMD EPYC).", "BoltzTraP2, band interpolation and search for valleys (12 atoms, 12 bands, 215 irreducible k-points): 3 s on 4 vCPUs (AMD EPYC).", "Together these used 55 vCPU-minutes."]}}